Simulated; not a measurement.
{"series": "Ions by the loss of X from RhCl2X, in the gas", "what_changes": "the ligand X", "about": "These values are gathered from the members' own records, and the series may have further members that aren't given here. A pair of members is compared in the methods that have both. The methods disagree on it if two put it in opposite orders, each by more than any stated margin, and it's otherwise too close to tell if one is within that margin. Signs are counted likewise. A percentage is null where the mean size is within the margin. Agreement between methods doesn't show that they're right.", "quantities": [{"quantity": "the threshold at 0 K of dissociative attachment, with the electron on what is lost, in eV", "methods_and_checks": ["A threshold is the least energy that an electron has to bring for the parts at rest, with no barrier or resonance calculated, and a negative one means that the step gives out energy. Single points in PySCF, in a triple-zeta basis with diffuse functions (quadruple zeta for CCSD(T)), on ωB97X-D3(BJ) structures, with a shared spin–orbit shift and, unless the value is vertical, zero-point energy. A member may never have been made. Each ion has the lowest form that any start reached. Other isomers weren't searched for, and may lie lower. Thresholds of attachment aren't checked against measurements."], "members": [{"member": "e⁻ + RhHCl2 → RhCl2 + H⁻ (X = H)", "note": "The methods disagree on the spin of RhHCl2: the singlet is lower in B2GP-PLYP-D3(BJ), by up to 0.03 eV. The relaxed RhHCl2 is taken as the triplet in every method.", "ωB97M-V": 1.48, "PBE0-D3(BJ)": 1.68, "r²SCAN-D4": 1.89, "B2GP-PLYP-D3(BJ)": 1.81, "CCSD(T)": 1.66}, {"member": "e⁻ + RhMeCl2 → RhCl2 + CH3⁻ (X = Me)", "note": "The methods disagree on the spin of RhMeCl2: the singlet is lower in B2GP-PLYP-D3(BJ), by up to 0.07 eV. The relaxed RhMeCl2 is taken as the triplet in every method.", "ωB97M-V": 1.8, "PBE0-D3(BJ)": 2.01, "r²SCAN-D4": 2.25, "B2GP-PLYP-D3(BJ)": 2.07, "CCSD(T)": 2.0}, {"member": "e⁻ + RhFCl2 → RhCl2 + F⁻ (X = F)", "ωB97M-V": -0.61, "PBE0-D3(BJ)": -0.37, "r²SCAN-D4": 0.05, "B2GP-PLYP-D3(BJ)": -0.44, "CCSD(T)": -0.44}, {"member": "e⁻ + RhCl3 → RhCl2 + Cl⁻ (X = Cl)", "note": "The methods disagree on the spin of RhCl3: the triplet is lower in PBE0-D3(BJ) and r²SCAN-D4, by up to 0.24 eV. The relaxed RhCl3 is taken as the singlet in every method. The methods disagree on the spin of RhCl3: the quintet is lower in r²SCAN-D4, by up to 0.02 eV. The relaxed RhCl3 is taken as the singlet in every method.", "ωB97M-V": -1.65, "PBE0-D3(BJ)": -1.52, "r²SCAN-D4": -1.26, "B2GP-PLYP-D3(BJ)": -1.27, "CCSD(T)": -1.46}, {"member": "e⁻ + RhCl2Br → RhCl2 + Br⁻ (X = Br)", "note": "The methods disagree on the spin of RhCl2Br: the triplet is lower in PBE0-D3(BJ) and r²SCAN-D4, by up to 0.27 eV. The relaxed RhCl2Br is taken as the singlet in every method. The methods disagree on the spin of RhCl2Br: the quintet is lower in r²SCAN-D4, by up to 0.03 eV. The relaxed RhCl2Br is taken as the singlet in every method.", "ωB97M-V": -1.81, "PBE0-D3(BJ)": -1.68, "r²SCAN-D4": -1.43, "B2GP-PLYP-D3(BJ)": -1.35, "CCSD(T)": -1.61}, {"member": "e⁻ + RhCl2(NH2) → RhCl2 + NH2⁻ (X = NH2, amido)", "note": "The methods disagree on the spin of RhCl2(NH2): the triplet is lower in ωB97M-V, by up to 0.02 eV. The relaxed RhCl2(NH2) is taken as the singlet in every method.", "ωB97M-V": 1.29, "PBE0-D3(BJ)": 1.55, "r²SCAN-D4": 1.78, "B2GP-PLYP-D3(BJ)": 1.83, "CCSD(T)": 1.6}, {"member": "e⁻ + RhCl2(OH) → RhCl2 + OH⁻ (X = OH, hydroxo)", "note": "The methods disagree on the spin of RhCl2(OH): the triplet is lower in r²SCAN-D4, by up to 0.03 eV. The relaxed RhCl2(OH) is taken as the singlet in every method.", "ωB97M-V": 0.39, "PBE0-D3(BJ)": 0.53, "r²SCAN-D4": 0.82, "B2GP-PLYP-D3(BJ)": 0.66, "CCSD(T)": 0.52}], "agreement": {"margin": 0.05, "all methods": {"on_each_member's_sign": {"agree": 6, "disagree": 0, "too_close_to_tell": 1}, "on_each_pair's_order": {"agree": 20, "disagree": 0, "too_close_to_tell": 1}}, "PBE0-D3(BJ) against ωB97M-V": {"on_each_member's_sign": {"agree": 7, "disagree": 0}, "on_each_pair's_order": {"agree": 21, "disagree": 0}, "mean_difference": 0.187, "mean_absolute_difference_as_percent_of_the_mean_size": 14.5, "mean_absolute_difference_in_changes_between_members_as_percent_of_their_mean_size": 3.6}, "r²SCAN-D4 against ωB97M-V": {"on_each_member's_sign": {"agree": 6, "disagree": 0, "too_close_to_tell": 1}, "on_each_pair's_order": {"agree": 21, "disagree": 0}, "mean_difference": 0.459, "mean_absolute_difference_as_percent_of_the_mean_size": 35.5, "mean_absolute_difference_in_changes_between_members_as_percent_of_their_mean_size": 5.7}, "B2GP-PLYP-D3(BJ) against ωB97M-V": {"on_each_member's_sign": {"agree": 7, "disagree": 0}, "on_each_pair's_order": {"agree": 20, "disagree": 0, "too_close_to_tell": 1}, "mean_difference": 0.346, "mean_absolute_difference_as_percent_of_the_mean_size": 26.8, "mean_absolute_difference_in_changes_between_members_as_percent_of_their_mean_size": 8.4}, "CCSD(T) against ωB97M-V": {"on_each_member's_sign": {"agree": 7, "disagree": 0}, "on_each_pair's_order": {"agree": 21, "disagree": 0}, "mean_difference": 0.197, "mean_absolute_difference_as_percent_of_the_mean_size": 15.3, "mean_absolute_difference_in_changes_between_members_as_percent_of_their_mean_size": 3.3}}}, {"quantity": "the threshold at 0 K of dissociative ionisation, in eV", "methods_and_checks": ["A threshold is the least energy that an electron has to bring for the parts at rest, with no barrier or resonance calculated, and a negative one means that the step gives out energy. Single points in PySCF, in a triple-zeta basis with diffuse functions (quadruple zeta for CCSD(T)), on ωB97X-D3(BJ) structures, with a shared spin–orbit shift and, unless the value is vertical, zero-point energy. A member may never have been made. Each ion has the lowest form that any start reached. Other isomers weren't searched for, and may lie lower. The check that follows covers only the members that are marked as within it. On 16 measured thresholds of dissociative ionisation (of halomethanes, three hydrides and three carbonyls), ωB97M-V is off by a mean of 0.25 eV (2.1%), which passes the limit of 3% that was set beforehand, as do its trends."], "members": [{"member": "e⁻ + RhHCl2 → RhCl2⁺ + H + 2 e⁻ (X = H)", "note": "The methods disagree on the spin of RhHCl2: the singlet is lower in B2GP-PLYP-D3(BJ), by up to 0.03 eV. The relaxed RhHCl2 is taken as the triplet in every method. The methods disagree on the spin of RhCl2⁺: the triplet is lower in ωB97M-V, by up to 0.05 eV. The relaxed RhCl2⁺ is taken as the quintet in every method.", "ωB97M-V": 12.58, "PBE0-D3(BJ)": 12.26, "r²SCAN-D4": 12.24, "B2GP-PLYP-D3(BJ)": 12.23, "CCSD(T)": 12.51}, {"member": "e⁻ + RhMeCl2 → RhCl2⁺ + CH3 + 2 e⁻ (X = Me)", "note": "The methods disagree on the spin of RhMeCl2: the singlet is lower in B2GP-PLYP-D3(BJ), by up to 0.07 eV. The relaxed RhMeCl2 is taken as the triplet in every method. The methods disagree on the spin of RhCl2⁺: the triplet is lower in ωB97M-V, by up to 0.05 eV. The relaxed RhCl2⁺ is taken as the quintet in every method.", "ωB97M-V": 12.19, "PBE0-D3(BJ)": 11.94, "r²SCAN-D4": 11.79, "B2GP-PLYP-D3(BJ)": 11.93, "CCSD(T)": 12.18}, {"member": "e⁻ + RhFCl2 → RhCl2⁺ + F + 2 e⁻ (X = F)", "note": "The methods disagree on the spin of RhCl2⁺: the triplet is lower in ωB97M-V, by up to 0.05 eV. The relaxed RhCl2⁺ is taken as the quintet in every method.", "ωB97M-V": 13.07, "PBE0-D3(BJ)": 12.85, "r²SCAN-D4": 13.02, "B2GP-PLYP-D3(BJ)": 12.82, "CCSD(T)": 13.02}, {"member": "e⁻ + RhCl3 → RhCl2⁺ + Cl + 2 e⁻ (X = Cl)", "note": "The methods disagree on the spin of RhCl3: the triplet is lower in PBE0-D3(BJ) and r²SCAN-D4, by up to 0.24 eV. The relaxed RhCl3 is taken as the singlet in every method. The methods disagree on the spin of RhCl3: the quintet is lower in r²SCAN-D4, by up to 0.02 eV. The relaxed RhCl3 is taken as the singlet in every method. Its own record has more doubts.", "ωB97M-V": 12.28, "PBE0-D3(BJ)": 12.0, "r²SCAN-D4": 11.99, "B2GP-PLYP-D3(BJ)": 12.15, "CCSD(T)": 12.19}, {"member": "e⁻ + RhCl2Br → RhCl2⁺ + Br + 2 e⁻ (X = Br)", "note": "The methods disagree on the spin of RhCl2Br: the triplet is lower in PBE0-D3(BJ) and r²SCAN-D4, by up to 0.27 eV. The relaxed RhCl2Br is taken as the singlet in every method. The methods disagree on the spin of RhCl2Br: the quintet is lower in r²SCAN-D4, by up to 0.03 eV. The relaxed RhCl2Br is taken as the singlet in every method. Its own record has more doubts.", "ωB97M-V": 11.76, "PBE0-D3(BJ)": 11.58, "r²SCAN-D4": 11.57, "B2GP-PLYP-D3(BJ)": 11.79, "CCSD(T)": 11.77}, {"member": "e⁻ + RhCl2(NH2) → RhCl2⁺ + NH2 + 2 e⁻ (X = NH2, amido)", "note": "The methods disagree on the spin of RhCl2(NH2): the triplet is lower in ωB97M-V, by up to 0.02 eV. The relaxed RhCl2(NH2) is taken as the singlet in every method. The methods disagree on the spin of RhCl2⁺: the triplet is lower in ωB97M-V, by up to 0.05 eV. The relaxed RhCl2⁺ is taken as the quintet in every method.", "ωB97M-V": 12.3, "PBE0-D3(BJ)": 12.08, "r²SCAN-D4": 11.99, "B2GP-PLYP-D3(BJ)": 12.38, "CCSD(T)": 12.44}, {"member": "e⁻ + RhCl2(OH) → RhCl2⁺ + OH + 2 e⁻ (X = OH, hydroxo)", "note": "The methods disagree on the spin of RhCl2(OH): the triplet is lower in r²SCAN-D4, by up to 0.03 eV. The relaxed RhCl2(OH) is taken as the singlet in every method. The methods disagree on the spin of RhCl2⁺: the triplet is lower in ωB97M-V, by up to 0.05 eV. The relaxed RhCl2⁺ is taken as the quintet in every method.", "ωB97M-V": 12.43, "PBE0-D3(BJ)": 12.1, "r²SCAN-D4": 12.11, "B2GP-PLYP-D3(BJ)": 12.31, "CCSD(T)": 12.43}], "agreement": {"margin": 0.05, "all methods": {"on_each_member's_sign": {"agree": 7, "disagree": 0}, "on_each_pair's_order": {"agree": 16, "disagree": 3, "too_close_to_tell": 2}}, "PBE0-D3(BJ) against ωB97M-V": {"on_each_member's_sign": {"agree": 7, "disagree": 0}, "on_each_pair's_order": {"agree": 19, "disagree": 0, "too_close_to_tell": 2}, "mean_difference": -0.257, "mean_absolute_difference_as_percent_of_the_mean_size": 2.1, "mean_absolute_difference_in_changes_between_members_as_percent_of_their_mean_size": 14.6}, "r²SCAN-D4 against ωB97M-V": {"on_each_member's_sign": {"agree": 7, "disagree": 0}, "on_each_pair's_order": {"agree": 20, "disagree": 0, "too_close_to_tell": 1}, "mean_difference": -0.271, "mean_absolute_difference_as_percent_of_the_mean_size": 2.2, "mean_absolute_difference_in_changes_between_members_as_percent_of_their_mean_size": 28.4}, "B2GP-PLYP-D3(BJ) against ωB97M-V": {"on_each_member's_sign": {"agree": 7, "disagree": 0}, "on_each_pair's_order": {"agree": 17, "disagree": 3, "too_close_to_tell": 1}, "mean_difference": -0.143, "mean_absolute_difference_as_percent_of_the_mean_size": 1.4, "mean_absolute_difference_in_changes_between_members_as_percent_of_their_mean_size": 41.2}, "CCSD(T) against ωB97M-V": {"on_each_member's_sign": {"agree": 7, "disagree": 0}, "on_each_pair's_order": {"agree": 18, "disagree": 0, "too_close_to_tell": 3}, "mean_difference": -0.01, "mean_absolute_difference_as_percent_of_the_mean_size": 0.4, "mean_absolute_difference_in_changes_between_members_as_percent_of_their_mean_size": 18.5}}}, {"quantity": "the threshold at 0 K of dissociative attachment, with the electron on what remains, in eV", "methods_and_checks": ["A threshold is the least energy that an electron has to bring for the parts at rest, with no barrier or resonance calculated, and a negative one means that the step gives out energy. Single points in PySCF, in a triple-zeta basis with diffuse functions (quadruple zeta for CCSD(T)), on ωB97X-D3(BJ) structures, with a shared spin–orbit shift and, unless the value is vertical, zero-point energy. A member may never have been made. Each ion has the lowest form that any start reached. Other isomers weren't searched for, and may lie lower. Thresholds of attachment aren't checked against measurements."], "members": [{"member": "e⁻ + RhHCl2 → RhCl2⁻ + H (X = H)", "note": "The methods disagree on the spin of RhHCl2: the singlet is lower in B2GP-PLYP-D3(BJ), by up to 0.03 eV. The relaxed RhHCl2 is taken as the triplet in every method.", "ωB97M-V": -1.14, "PBE0-D3(BJ)": -0.91, "r²SCAN-D4": -0.62, "B2GP-PLYP-D3(BJ)": -1.14, "CCSD(T)": -1.0}, {"member": "e⁻ + RhMeCl2 → RhCl2⁻ + CH3 (X = Me)", "note": "The methods disagree on the spin of RhMeCl2: the singlet is lower in B2GP-PLYP-D3(BJ), by up to 0.07 eV. The relaxed RhMeCl2 is taken as the triplet in every method.", "ωB97M-V": -1.53, "PBE0-D3(BJ)": -1.24, "r²SCAN-D4": -1.07, "B2GP-PLYP-D3(BJ)": -1.44, "CCSD(T)": -1.33}, {"member": "e⁻ + RhFCl2 → RhCl2⁻ + F (X = F)", "ωB97M-V": -0.65, "PBE0-D3(BJ)": -0.33, "r²SCAN-D4": 0.15, "B2GP-PLYP-D3(BJ)": -0.54, "CCSD(T)": -0.48}, {"member": "e⁻ + RhCl3 → RhCl2⁻ + Cl (X = Cl)", "note": "The methods disagree on the spin of RhCl3: the triplet is lower in PBE0-D3(BJ) and r²SCAN-D4, by up to 0.24 eV. The relaxed RhCl3 is taken as the singlet in every method. The methods disagree on the spin of RhCl3: the quintet is lower in r²SCAN-D4, by up to 0.02 eV. The relaxed RhCl3 is taken as the singlet in every method.", "ωB97M-V": -1.44, "PBE0-D3(BJ)": -1.17, "r²SCAN-D4": -0.87, "B2GP-PLYP-D3(BJ)": -1.22, "CCSD(T)": -1.32}, {"member": "e⁻ + RhCl2Br → RhCl2⁻ + Br (X = Br)", "note": "The methods disagree on the spin of RhCl2Br: the triplet is lower in PBE0-D3(BJ) and r²SCAN-D4, by up to 0.27 eV. The relaxed RhCl2Br is taken as the singlet in every method. The methods disagree on the spin of RhCl2Br: the quintet is lower in r²SCAN-D4, by up to 0.03 eV. The relaxed RhCl2Br is taken as the singlet in every method.", "ωB97M-V": -1.96, "PBE0-D3(BJ)": -1.59, "r²SCAN-D4": -1.29, "B2GP-PLYP-D3(BJ)": -1.58, "CCSD(T)": -1.74}, {"member": "e⁻ + RhCl2(NH2) → RhCl2⁻ + NH2 (X = NH2, amido)", "note": "The methods disagree on the spin of RhCl2(NH2): the triplet is lower in ωB97M-V, by up to 0.02 eV. The relaxed RhCl2(NH2) is taken as the singlet in every method. ωB97M-V is 0.36 eV from CCSD(T) for this value, so the main value is unsure. Its own record has more doubts.", "ωB97M-V": -1.42, "PBE0-D3(BJ)": -1.09, "r²SCAN-D4": -0.87, "B2GP-PLYP-D3(BJ)": -0.99, "CCSD(T)": -1.06}, {"member": "e⁻ + RhCl2(OH) → RhCl2⁻ + OH (X = OH, hydroxo)", "note": "The methods disagree on the spin of RhCl2(OH): the triplet is lower in r²SCAN-D4, by up to 0.03 eV. The relaxed RhCl2(OH) is taken as the singlet in every method. CCSD(T) is unsure, since its triples move it by 0.61 eV for this value.", "ωB97M-V": -1.29, "PBE0-D3(BJ)": -1.07, "r²SCAN-D4": -0.75, "B2GP-PLYP-D3(BJ)": -1.06, "CCSD(T)": -1.08}], "agreement": {"margin": 0.05, "all methods": {"on_each_member's_sign": {"agree": 6, "disagree": 1}, "on_each_pair's_order": {"agree": 16, "disagree": 3, "too_close_to_tell": 2}}, "PBE0-D3(BJ) against ωB97M-V": {"on_each_member's_sign": {"agree": 7, "disagree": 0}, "on_each_pair's_order": {"agree": 19, "disagree": 0, "too_close_to_tell": 2}, "mean_difference": 0.29, "mean_absolute_difference_as_percent_of_the_mean_size": 21.5, "mean_absolute_difference_in_changes_between_members_as_percent_of_their_mean_size": 14.4}, "r²SCAN-D4 against ωB97M-V": {"on_each_member's_sign": {"agree": 6, "disagree": 1}, "on_each_pair's_order": {"agree": 20, "disagree": 0, "too_close_to_tell": 1}, "mean_difference": 0.587, "mean_absolute_difference_as_percent_of_the_mean_size": 43.6, "mean_absolute_difference_in_changes_between_members_as_percent_of_their_mean_size": 27.8}, "B2GP-PLYP-D3(BJ) against ωB97M-V": {"on_each_member's_sign": {"agree": 7, "disagree": 0}, "on_each_pair's_order": {"agree": 17, "disagree": 3, "too_close_to_tell": 1}, "mean_difference": 0.209, "mean_absolute_difference_as_percent_of_the_mean_size": 15.5, "mean_absolute_difference_in_changes_between_members_as_percent_of_their_mean_size": 40.9}, "CCSD(T) against ωB97M-V": {"on_each_member's_sign": {"agree": 7, "disagree": 0}, "on_each_pair's_order": {"agree": 18, "disagree": 0, "too_close_to_tell": 3}, "mean_difference": 0.203, "mean_absolute_difference_as_percent_of_the_mean_size": 15.1, "mean_absolute_difference_in_changes_between_members_as_percent_of_their_mean_size": 18.9}}}]}